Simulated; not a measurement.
{"step": "ScCp2* → Sc(cyclo[CCHCHCHCH])(Cp)* + H*", "abbreviations": {"Cp": "cyclopentadienyl, C5H5"}, "face": "ScSi(010)", "about": "Part of a network of reactions for the thermal atomic layer deposition of ScSi on itself. The slab was cut from the crystal at rev-vdW-DF2's lattice (a = 3.975, b = 9.870, c = 3.658 Å), and is 7.6 Å thick, with its lowest 50% of atoms held and Sc and Si outermost. In rev-vdW-DF2 it had the lowest surface energy of 26 endings of 9 low-index faces that aren't polar, each in its smallest cell, at chemical potentials midway between those of the film's equilibria with its two neighbouring solids. In rev-vdW-DF2's tests of this slab with Cl, CO and an adatom, a finer k-mesh than the energies' moved an energy of adsorption by up to 0.01 eV (0.6%), a wider cell (where the site was the same) by 0.007 eV (0.3%), and more held layers by 0.02 eV (1.1%), where the percentages are of those energies' mean size. Its low work function can bring the program's warning of density in the vacuum, but 7.5 Å more vacuum moved the energies of HN(CH₃)₂, CH₃ and Br by at most 0.001 eV (0.1% of their binding).", "method": "Plane-wave PAW DFT in our DFT code. rev-vdW-DF2 made the structures and vibrations, from starts that learned potentials proposed, and r²SCAN+rVV10, optB88-vdW and RPBE are single points on those structures. optB88-vdW is close kin to rev-vdW-DF2, so their agreement shows little, and RPBE has no dispersion, so it binds large fragments too weakly. A star marks what is adsorbed. Each fragment is alone in its cell on a clean face, where a film that grows is crowded and rough. Energies are electronic, with no zero-point energy unless they say so. The slab is Sc44Si44, with its lowest 44 atoms held, in a cell of 1.60 nm² by 27.5 Å, with a dipole correction. Its k-mesh is 2×2 shifted for structures and 2×2 shifted for energies, which are extrapolated from a Gaussian smearing of 0.2 eV. Each energy had a search for lower electronic states. rev-vdW-DF2's also tested for a magnet, and the other methods have spin only where it found one. Wavenumbers are with the slab held still, so by the reduced mass the stretch of a bond to one of its atoms is too low, by up to about half where that atom is much the lighter. Reactants and products are each at their lowest found, and apart, from runs that aren't among those timed here. Atoms count as bonded within 1.22 times the sum of their covalent radii plus 0.1 Å, and hollows of different stacking aren't told apart.", "search": "The learned potential PET-MAD began 18 scans and 40 guesses with the bonds half made, and refined the lowest, which it also tried at 24 other places. Another learned potential climbed from 32 copies of the lowest tops. DFT tried 2 of the lowest paths, and a lower one may exist. Moves between sites and conformers are taken to be faster than the step. One calculator jumped between all these structures, which is the likely cause of any warning on its trajectory's energy.", "known_errors": ["Against 15 barriers of small molecules on Ru, Rh, Ir and NiAl, derived from measurements (three are those of functionals that match molecular beams, one of them RPBE), the mean absolute error was 0.41 eV (46% of the mean size) in rev-vdW-DF2, 0.50 (55%) in r²SCAN+rVV10, 0.35 (39%) in optB88-vdW and 0.16 (18%) in RPBE. On average rev-vdW-DF2 put the 7 from the gas 0.56 eV (77%) too low, the 5 splittings on the surface 0.29 eV (31%) too low and the 3 recombinations 0.28 eV (22%) too high. In rev-vdW-DF2, 29 differences between them of over 0.2 eV (0.87 on average) were 58% off, and 86% had the right sign. So rev-vdW-DF2 missed our pass mark (0.2 eV and 25%, with differences under 50% off and 85% right in sign). RPBE met it. Trends between faces are barely tested. No measured case had a halogen, a precursor or a large ligand, or was on Mo or a silicide.", "In all 26 whole reactions that were checked against tabulated enthalpies (of metal halides, carbonyls and RuO₄), all four methods put the way from the gaseous precursor to the film too far uphill, by a mean 1.6 to 1.9 eV a molecule (47% to 57% of the mean size). Their spread doesn't show this error, and how it's shared among the steps is unknown.", "A random 162 steps were searched again on PET-MAD alone, about three times as hard and from another seed. In rev-vdW-DF2 its top was over 0.1 eV lower (about 14% of a typical barrier) in 24, and that much higher in 11. Only 10 of the lower ones were converged saddles that lead to the products, and those were at most 0.5 eV lower.", "As a test of the program alone, VASP made r²SCAN+rVV10 single points on the same structures for 1099 steps of smaller fragments without spin. Its barriers differed from our DFT code's by a mean 0.004 eV (0.6% of their mean size), and by at most 0.03."], "outcome": "The top is a saddle that was converged on DFT's forces, with a negative curvature along its mode. DFT relaxations from its two sides gave the structures before and after it. Those could stop at 0.05 eV/Å, so either may be a shelf and no true minimum.", "top_above_the_reactants_eV": {"rev-vdW-DF2": 0.71, "r²SCAN+rVV10": 0.74, "optB88-vdW": 0.73, "RPBE": 0.77, "range": "0.06 eV, 8% of their mean size (0.03 eV without RPBE)"}, "reaction_energy_eV": {"rev-vdW-DF2": -0.3, "r²SCAN+rVV10": -0.34, "optB88-vdW": -0.33, "RPBE": -0.19, "range": "0.15 eV, 52% of their mean size (0.04 eV without RPBE)", "signs": "agree"}, "rates": {"about": "By transition-state theory, at kT/h over the highest in free energy of the top and the two sides, with no tunnelling, diffusion or count of equivalent paths. Where two fragments meet, a constant is per site, and is to be multiplied by both coverages. The adsorbate's atoms vibrate harmonically on a rigid slab, with imaginary modes and those under 50 cm⁻¹ raised to that, which understates the entropy of what is loosely bound.", "°C": [200, 300, 400], "forward": {"rev-vdW-DF2_zero_point_change_to_the_top_eV": -0.17, "rev-vdW-DF2_prefactor_over_the_top_at_300_°C_per_s": "6.7e+12", "log10_rate_constant_per_s": {"rev-vdW-DF2": [7.0, 8.1, 8.8], "r²SCAN+rVV10": [6.8, 7.9, 8.7], "optB88-vdW": [6.8, 7.9, 8.7], "RPBE": [6.4, 7.6, 8.5], "range": [0.6, 0.5, 0.3], "range_without_RPBE": [0.2, 0.2, 0.1]}}, "backward": {"rev-vdW-DF2_zero_point_change_to_the_top_eV": -0.03, "rev-vdW-DF2_prefactor_over_the_top_at_300_°C_per_s": "1.3e+13", "log10_rate_constant_per_s": {"rev-vdW-DF2": [2.6, 4.5, 5.8], "r²SCAN+rVV10": [2.0, 4.0, 5.4], "optB88-vdW": [2.1, 4.1, 5.5], "RPBE": [3.2, 5.0, 6.2], "range": [1.2, 1.0, 0.8], "range_without_RPBE": [0.6, 0.5, 0.4]}}}, "in_rev-vdW-DF2": {"apart": {"ScCp2*": "Sc to 4 Sc and 1 Si; C to 1 Sc (×4); H to 1 Sc (×4)", "Sc(cyclo[CCHCHCHCH])(Cp)*": "Sc to 4 Sc and 1 Si; C to 1 Sc (×4); H to 1 Sc (×4); C to 2 Sc", "H*": "H to 2 Sc"}, "along_the_path": {"before": {"eV_against_the_top_on_the_structures_mesh": -0.71, "parting_C12–H13_Å": 1.11, "bonded": "Sc to 4 Sc and 1 Si; C to 1 Sc (×4); H to 1 Sc (×4)"}, "top": {"eV_against_the_top_on_the_structures_mesh": 0.0, "parting_C12–H13_Å": 1.66, "bonded": "Sc to 4 Sc and 1 Si; C to 1 Sc (×4); H to 1 Sc (×4)"}, "after": {"eV_against_the_top_on_the_structures_mesh": -0.37, "parting_C12–H13_Å": 2.54, "bonded": "Sc to 4 Sc and 1 Si; C to 1 Sc (×4); H to 1 Sc (×3); H to 2 Sc and 1 Si"}}, "at_the_top": {"bonds_to_the_slab_Å": {"Sc1–Si(s)": [2.78], "Sc1–Sc(s)": [3.47, 3.5, 3.56, 3.57], "C8–Sc(s)": [2.65], "H9–Sc(s)": [2.21], "C10–Sc(s)": [2.68], "H11–Sc(s)": [2.23], "C12–Sc(s)": [2.25], "H13–Sc(s)": [2.0], "C20–Sc(s)": [2.58], "H21–Sc(s)": [2.16]}, "own_bonds_Å": {"Sc1–C2": 2.48, "Sc1–C4": 2.52, "C2–C4": 1.41, "Sc1–C6": 2.51, "C4–C6": 1.41, "Sc1–C8": 2.48, "C6–C8": 1.43, "Sc1–C10": 2.47, "C2–C10": 1.43, "C8–C10": 1.45, "Sc1–C12": 2.4, "Sc1–C14": 2.46, "C12–C14": 1.44, "Sc1–C16": 2.55, "C14–C16": 1.42, "Sc1–C18": 2.49, "C16–C18": 1.41, "Sc1–C20": 2.38, "C12–C20": 1.47, "C18–C20": 1.44}, "bader_charge_e": -0.94, "bader_charges_e": {"Sc1": 1.49, "C2": -0.15, "C4": -0.1, "C6": -0.14, "C8": -0.3, "C10": -0.3, "C12": -0.48, "C14": -0.18, "C16": -0.11, "C18": -0.16, "C20": -0.37}, "work_function_eV": {"clean": 2.94, "with_it": 2.96}, "d_band_centre_of_the_bonded_atoms_when_clean_eV": 1.38, "largest_move_of_a_slab_atom_Å": 0.1, "wavenumbers_cm-1": "1042i 58 71 86 105 123 127 156 181 206 236 244 277 280 324 348 559 583 592 596 638 753 763 767 777 787 797 818 828 862 871 884 899 912 921 958 1010 1038 1040 1050 1051 1095 1102 1116 1177 1190 1232 1290 1313 1354 1367 1396 1404 1407 2772 2824 2847 3083 3105 3118 3122 3124 3152", "structure_Å": "Sc1 0.00 0.00 2.35; C2 0.14 -2.06 3.73; H3 -0.78 -2.54 4.06; C4 0.88 -1.09 4.45; H5 0.62 -0.68 5.42; C6 2.00 -0.72 3.68; H7 2.76 0.00 3.96; C8 1.99 -1.48 2.47; H9 2.91 -1.77 1.92; C10 0.81 -2.32 2.50; H11 0.78 -3.30 1.97; C12 -1.97 1.34 2.07; H13 -2.98 2.22 1.08; C14 -2.18 0.63 3.29; H15 -2.93 -0.15 3.44; C16 -1.27 1.08 4.29; H17 -1.22 0.71 5.31; C18 -0.43 2.04 3.71; H19 0.37 2.59 4.23; C20 -0.83 2.23 2.34; H21 -0.75 3.22 1.84; Si(s) 0.04 -0.07 -0.42; Sc(s) -2.62 0.52 0.08; Sc(s) 0.34 2.60 0.08; Sc(s) 2.67 -0.60 0.06; Sc(s) -0.24 -2.73 0.07"}}, "notes": ["Whatever has over nine atoms other than H is in a wider cell than the rest. Each energy is taken against its own cell's clean slab."], "run_times": ["a search for a fragment's poses with the learned potential PET-MAD (109 atoms): 1,163 s on 16 vCPUs (AMD EPYC).", "a search for a step's saddles with the learned potential PET-MAD (109 atoms): 549 s on 16 vCPUs (AMD EPYC).", "rev-vdW-DF2 search for a saddle and its ends in our DFT code, with the learned potential PET-MAD choosing the steps (109 atoms): 741 s on 16 vCPUs (AMD EPYC).", "rev-vdW-DF2 relaxation of a slab in our DFT code (88 atoms): 95 s on 16 vCPUs (Intel Xeon).", "rev-vdW-DF2 single point on a slab in our DFT code, with a search for lower electronic states, 3 runs (88 to 109 atoms): 34 to 317 s each on 16 vCPUs (AMD EPYC).", "r²SCAN+rVV10 single point on a slab in our DFT code, with a search for lower electronic states, 2 runs (88 to 109 atoms): 173 to 220 s each on 16 vCPUs (Intel Xeon).", "optB88-vdW single point on a slab in our DFT code, with a search for lower electronic states, 2 runs (88 to 109 atoms): 49 to 94 s each on 16 vCPUs (AMD EPYC, Intel Xeon).", "RPBE single point on a slab in our DFT code, with a search for lower electronic states, 2 runs (88 to 109 atoms): 48 to 79 s each on 16 vCPUs (Intel Xeon).", "searches for saddles and their ends with a learned potential, and not DFT (109 atoms): 25 s on one shared H100.", "rev-vdW-DF2 force constants of an adsorbate by finite differences in our DFT code, 4 runs (109 atoms): 829 to 2,221 s each on 16 vCPUs (AMD EPYC, Intel Xeon)."]}